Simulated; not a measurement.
{"formula": "V2NiRh3", "space_group": "Cmmm", "property": "electric field gradients and quadrupole couplings", "method": {"name": "r²SCAN", "program": "our DFT code", "known_error": "In our tests on 74 crystals, none a known magnet or with a U, 83 quadrupole couplings lay typically 10% from the measured ones, but small ones can be far off, and in four salts with nearly degenerate d orbitals Fe's Mössbauer splittings were mostly 1.6 to 3 times too large."}, "notes": ["The gradients are for atoms at rest. Vzz is the tensor's principal value of largest size. A coupling is the size of eQVzz/h, for the isotope's tabulated quadrupole moment Q (Stone, IAEA, INDC(NDS)-0833, 2021). A site's number counts its element's sites in the structure's order.", "The gradient at Ni is less sure than the known error says. In our repeats of gradients over 0.3 × 10²¹ V/m² that passed our other checks, our DFT code's and VASP's sizes differed by over a quarter at 17 of 48 sites of Ni and 12 of 44 of Ir, against 4% of all others.", "The gradients are those of the magnetic state, whose order, uneven filling of the orbitals or slight distortion can give a site a gradient or an asymmetry that the structure's symmetry forbids. Where it makes a site's atoms differ, the largest is given. An NQR line leaves out the hyperfine field of that order, which would split it.", "The remaining notes are on the crystal's structure and ground state.", "r²SCAN can give a metal moments that are too large, or that the real one lacks, and can choose the wrong order."], "caution": "Some of these results are doubtful; see the notes after them.", "structure": {"cell": {"a": 3.816, "b": 11.431, "c": 3.57}, "sites": [["V", "4i", 0, 0.3386, 0], ["Ni", "2a", 0, 0, 0], ["Rh", "2c", 0.5, 0, 0.5], ["Rh", "4j", 0, 0.1662, 0.5]], "relaxed_in": "r²SCAN", "starting_structure": "a calculated one from the Alexandria database"}, "values": {"sites": {"V": {"Vzz_1e21_V_per_m2": -0.44, "asymmetry": 0.31, "Vzz_axis": "along b", "isotope": "51V", "quadrupole_coupling_size_MHz": 0.558, "highest_NQR_line_MHz": 0.118}, "Ni": {"Vzz_1e21_V_per_m2": -1.16, "asymmetry": 0.81, "isotope": "61Ni", "quadrupole_coupling_size_MHz": 4.53, "highest_NQR_line_MHz": 2.5}, "Rh1": {"Vzz_1e21_V_per_m2": -5.26, "asymmetry": 0.44}, "Rh2": {"Vzz_1e21_V_per_m2": 4.41, "asymmetry": 0.72}}}, "ground_state": {"method": "r²SCAN", "program": "our DFT code", "energy_above_hull_meV_per_atom": 5, "magnetic_order": "ferrimagnetic"}, "notes_on_the_results": {"notes": ["By Löwdin's projections, V's d orbitals hold 3.81 electrons, and dxy + dx²−y² − (dxz + dyz)/2 − dz² is −0.03, with z along the axis of Vzz. These counts move charge from anions to cations, so they compare only between sites with like neighbours, and to about 0.03 electron. A positive imbalance makes Vzz more positive, but uneven p orbitals, which aren't counted, often outweigh it.", "At Ni, Rh1 and Rh2, a coarser mesh of k-points may change the gradient by up to a quarter, or by 0.04 × 10²¹ V/m² where it is small.", "Where the asymmetry is near 1, Vzz's sign and axis say little."]}, "run_times": {"this_property": ["Our DFT code, r²SCAN single point with electric field gradients, 2 runs (6 atoms, spin-polarised): 66 s (2,304 k-points) and 81 s (4,800 k-points) on 16 vCPUs (AMD EPYC).", "Our DFT code, r²SCAN single point (6 atoms, 1,080 k-points, spin-polarised): 1.7 min on 4 vCPUs (AMD EPYC).", "Together these used 46 vCPU-minutes."]}}